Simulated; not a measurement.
{"formula": "YbGa2Al2", "space_group": "I4/mmm", "property": "orbital make-up of the electronic states", "method": {"name": "r²SCAN, with Löwdin's projections of the states", "program": "our DFT code", "known_error": "In our tests on 61 crystals, our DFT code and VASP agreed within 0.05 eV on a centre and 1 point on a share nine times in ten, but another choice of orbitals often changes a share by 10 to 60% of itself, and typically moves a centre by 0.1 eV, or by 0.3 for an early metal's d and 0.7 for a metal's p."}, "notes": ["Our DFT code projects the states on free atoms' orbitals, made orthogonal by Löwdin's method, and our own script averages over energy, so counts and shares are approximate.", "A shell's centre is the mean energy of the middle 80% of its filled states, over all its element's atoms, and its marks are the means around their 10% and 90% points. Its count includes its share of the bonds, so a formally empty shell has one too.", "Energies are from the Fermi level, and states are counted down to −12 eV, or −17 for Yb 5d, Ga 4s, Ga 4p and Al 3p. A shell may have gaps between its marks, so its centre is a mean and needn't be a level. Weight in a distant band can pull a mark far out, and the centre too.", "Densities of states are of both spins, and are converged to about 5%, except beside narrow peaks and in dips. Those at the Fermi level are averaged over about 0.1 eV, so beside a steep edge they take in its tail.", "The rest of the states lies in shells that aren't named, such as most elements' outer s, or in no orbital, as between the atoms. Most metals' empty p shells aren't projected on, so their neighbours' counts and shares take in part of that weight.", "The d shell of Yb is wide enough to take in part of the neighbours' states, so its weight in the filled states and at the Fermi level can be too high.", "These states are calculated without spin–orbit coupling, which would split Yb 4f.", "The remaining notes are on the crystal's structure and ground state.", "r²SCAN binds trivalent Yb too weakly, by about 0.6 eV for each Yb atom beyond its usual error, and divalent YbCl₂ by 0.4, in our tests against measurement. It also puts Yb's filled 4f levels too high, which narrows the gap of a compound of divalent Yb or closes it."], "values": {"filled_shells": {"Yb 5d": {"electrons_per_atom": 1.8, "centre_eV": -3.91, "lower_mark_eV": -9.1, "upper_mark_eV": -0.6}, "Yb 4f": {"electrons_per_atom": 13.8, "centre_eV": -0.52, "lower_mark_eV": -0.6, "upper_mark_eV": -0.5}, "Ga 4s": {"electrons_per_atom": 0.9, "centre_eV": -7.52, "lower_mark_eV": -10.3, "upper_mark_eV": -2.8}, "Ga 4p": {"electrons_per_atom": 2.4, "centre_eV": -3.63, "lower_mark_eV": -7.5, "upper_mark_eV": -1.1}, "Al 3p": {"electrons_per_atom": 2.0, "centre_eV": -4.36, "lower_mark_eV": -9.1, "upper_mark_eV": -1.3}}, "states_at_the_fermi_level_per_eV_per_atom": 0.32, "mean_states_per_eV_per_atom_in_ranges_from_the_fermi_level": {"−1.5 to 0 eV": 2.07, "−0.3 to 0 eV": 0.41, "0 to 0.3 eV": 0.35, "0 to 1.5 eV": 0.39}, "shares_at_the_fermi_level_percent": {"Yb 4f": 25, "Ga 4p": 21, "Yb 5d": 17, "Al 3p": 15, "Ga 4s": 11, "the rest": 11}, "states_at_the_fermi_level_per_eV_per_atom_of_its_element": {"Yb 5d": 0.26, "Yb 4f": 0.39, "Ga 4s": 0.085, "Ga 4p": 0.17, "Al 3p": 0.12}}, "structure": {"cell": {"a": 4.179, "c": 10.897}, "sites": [["Yb", "2a", 0, 0, 0], ["Ga", "4e", 0, 0, 0.3884], ["Al", "4d", 0, 0.5, 0.25]], "relaxed_in": "r²SCAN", "starting_structure": "a calculated one from the Materials Project"}, "ground_state": {"method": "r²SCAN", "program": "our DFT code", "energy_above_hull_meV_per_atom": 0, "magnetic_order": "none"}, "notes_on_the_results": {"notes": ["Within 1.5 eV of the Fermi level the density of states, per eV and atom and averaged over about 0.1 eV, is highest (12.65) at −0.50 eV. It stays above half of that from −0.62 to −0.43 eV. Within 1.5 eV of the Fermi level it is lowest (0.24) at −1.20 eV.", "The remaining notes are on the crystal's structure and ground state.", "Spin–orbit coupling takes the ground state's density of states at the Fermi level from 0.32 to 0.42 per eV per atom."]}, "run_times": {"this_property": ["Our DFT code, r²SCAN single point with density of states (5 atoms, 9×9×9 k-mesh, 17×17×17 k-mesh for the density of states): 37 s on 4 vCPUs (Intel Xeon)."]}}